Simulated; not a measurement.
{"formula": "RbGa(SeO4)2", "space_group": "P-3", "property": "effective masses", "method": {"name": "r²SCAN without spin–orbit coupling or phonons, as the bare bands' conductivity masses, averaged over each edge's carriers at 300 K", "program": "The DFT code and BoltzTraP2 26.3.1", "known_error": "We have no test on bands as narrow as its holes', whose masses depend strongly on the functional, and whose real carriers often hop as small polarons, while in our tests the electrons' masses of 12 semiconductors were 8% off HSE06's."}, "notes": ["A carrier's mass is the harmonic mean over directions.", "The distance to the next band is the least at one k-point, among the states within 0.1 eV of the edge.", "The remaining notes are on the crystal's structure and ground state.", "The gap in r²SCAN is typically 20 to 30% too narrow, by our tests."], "structure": {"cell": {"a": 4.948, "c": 8.611}, "sites": [["Rb", "1a", 0, 0, 0], ["Ga", "1b", 0, 0, 0.5], ["Se", "2d", "1/3", "2/3", 0.3021], ["O", "2d", "1/3", "2/3", 0.1144], ["O", "6g", 0.0345, 0.3336, 0.3634]], "relaxed_in": "r²SCAN", "starting_structure": "a calculated one from the Alexandria database"}, "values": {"electron_mass_mₑ": 0.61, "electron_masses_by_direction_mₑ": {"in the ab plane": 0.54, "along c": 0.78}, "electron_density_of_states_mass_mₑ": 0.6, "effective_density_of_conduction_states_at_300_K_per_cm3": 1.2e+19, "conduction_bottom_at": "Γ", "distance_to_the_next_conduction_band_eV": 1.25, "hole_mass_mₑ": 3.8, "hole_masses_by_direction_mₑ": {"in the ab plane": 4.6, "along c": 2.9}, "hole_density_of_states_mass_mₑ": 5.9, "effective_density_of_valence_states_at_300_K_per_cm3": 3.6e+20, "valence_top_at": "A", "distance_to_the_next_valence_band_eV": 0.0}, "ground_state": {"method": "r²SCAN", "program": "dft", "energy_above_hull_meV_per_atom": 0, "magnetic_order": "none"}, "notes_on_the_results": {"notes": ["Two bands meet at the valence top, to within 5 meV."]}, "run_times": {"this_property": ["r²SCAN single point with band energies, 2 runs (12 atoms, 75 k-points): 11 s (bands at 78 k-points) and 19 s (bands at 68 k-points) on 4 vCPUs (AMD EPYC).", "r²SCAN single point with band energies, 3 runs (12 atoms, 75 k-points): from 5 s (bands at 198 k-points) to 22 s (bands at 320 k-points) on 16 vCPUs, summing to 35 s.", "BoltzTraP2, band interpolation and Boltzmann transport (12 atoms, 7 bands, 304 irreducible k-points): 8 s on 4 vCPUs (Intel Xeon).", "Together these used 12 vCPU-minutes."]}}